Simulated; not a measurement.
{"series": "O atoms through sheets with a divacancy", "what_changes": "the sheet", "about": "These values are gathered from the members' own records, and the series may have further members that aren't given here. A pair of members is compared in the methods that have both. The methods disagree on it if two put it in opposite orders, each by more than any stated margin, and it's otherwise too close to tell if one is within that margin. Signs are counted likewise. A percentage is null where the mean size is within the margin. Agreement between methods doesn't show that they're right.", "quantities": [{"quantity": "the barrier for one neutral atom to pass through, from where it lands on the upper face (0 where it falls into the opening; a low one can hide a deep trap, as it leaves out the energy to get away), in eV", "methods_and_checks": ["Plane-wave PAW DFT in VASP 6.6.1, on a neutral, free-standing sheet. r²SCAN+rVV10 (in TaS₂ and NbS₂, rev-vdW-DF2) relaxed the minima and paths, which the learned potential PET-MAD-S 1.6 proposed, and the other functionals are single points at its structures. Energies are static, with no zero-point terms. This kind missed its only measured barrier: r²SCAN+rVV10 gives 4.2 eV for H through flat graphene, four times the 1.0 eV that one lab infers for it (Sun et al., arXiv:1912.09220), perhaps of another process. H's binding to graphene is within 3% of a value inferred from its lifetime on graphite, and Si's bond in graphene's vacancy within 4% of its imaged length. Six of seven observed sites or moments are right. The exception is H on h-BN, which is seen on B in a thin film, and here rests unbonded. Nothing is checked for the chalcogenides, or for a barrier at a defect. The search can miss a lower path or minimum. Two random cases that were searched again, harder and from another seed, gave the same within 1 meV, which is too few to say how often. The cell's size is still untested for atoms. The other functionals are at the main one's lattice constant, so part of their spread is strain. In graphene and h-BN, RPBE gains about 0.8 eV for each Å by which the sheet's bonds lengthen in all, which can be most of a low barrier, and rev-vdW-DF2 a third of that. "], "members": [{"member": "graphene", "note": "From above the atom relaxes as far as it does from below, so no barrier was found on the way in. What holds it back is the depth of its minimum. In r²SCAN+rVV10 the opening holds the atom 5.4 eV more tightly than the perfect sheet's face does, so getting away costs more than passing.", "r²SCAN+rVV10": 0.0}, {"member": "monolayer h-BN", "note": "From above the atom relaxes as far as it does from below, so no barrier was found on the way in. What holds it back is the depth of its minimum. In r²SCAN+rVV10 the opening holds the atom 8.0 eV more tightly than the perfect sheet's face does, so getting away costs more than passing.", "r²SCAN+rVV10": 0.0}]}, {"quantity": "the atom's binding energy in the deepest minimum that was found at the opening with the sheet's atoms in their places, from the free atom (positive where it binds), in eV", "methods_and_checks": ["Plane-wave PAW DFT in VASP 6.6.1, on a neutral, free-standing sheet. r²SCAN+rVV10 (in TaS₂ and NbS₂, rev-vdW-DF2) relaxed the minima and paths, which the learned potential PET-MAD-S 1.6 proposed, and the other functionals are single points at its structures. Energies are static, with no zero-point terms. This kind missed its only measured barrier: r²SCAN+rVV10 gives 4.2 eV for H through flat graphene, four times the 1.0 eV that one lab infers for it (Sun et al., arXiv:1912.09220), perhaps of another process. H's binding to graphene is within 3% of a value inferred from its lifetime on graphite, and Si's bond in graphene's vacancy within 4% of its imaged length. Six of seven observed sites or moments are right. The exception is H on h-BN, which is seen on B in a thin film, and here rests unbonded. Nothing is checked for the chalcogenides, or for a barrier at a defect. The search can miss a lower path or minimum. Two random cases that were searched again, harder and from another seed, gave the same within 1 meV, which is too few to say how often. The cell's size is still untested for atoms. The other functionals are at the main one's lattice constant, so part of their spread is strain. In graphene and h-BN, RPBE gains about 0.8 eV for each Å by which the sheet's bonds lengthen in all, which can be most of a low barrier, and rev-vdW-DF2 a third of that. "], "members": [{"member": "graphene", "r²SCAN+rVV10": 7.22, "HSE06+D3(BJ)": 7.22, "rev-vdW-DF2": 7.18, "RPBE+D3(0)": 6.53}, {"member": "monolayer h-BN", "r²SCAN+rVV10": 9.55, "HSE06+D3(BJ)": 9.42, "rev-vdW-DF2": 8.91, "RPBE+D3(0)": 8.4}], "agreement": {"margin": 0.1, "all methods": {"on_each_member's_sign": {"agree": 2, "disagree": 0}, "on_each_pair's_order": {"agree": 1, "disagree": 0}}, "HSE06+D3(BJ) against r²SCAN+rVV10": {"on_each_member's_sign": {"agree": 2, "disagree": 0}, "on_each_pair's_order": {"agree": 1, "disagree": 0}, "mean_difference": -0.065, "mean_absolute_difference_as_percent_of_the_mean_size": 0.8, "mean_absolute_difference_in_changes_between_members_as_percent_of_their_mean_size": 5.6}, "rev-vdW-DF2 against r²SCAN+rVV10": {"on_each_member's_sign": {"agree": 2, "disagree": 0}, "on_each_pair's_order": {"agree": 1, "disagree": 0}, "mean_difference": -0.34, "mean_absolute_difference_as_percent_of_the_mean_size": 4.1, "mean_absolute_difference_in_changes_between_members_as_percent_of_their_mean_size": 25.8}, "RPBE+D3(0) against r²SCAN+rVV10": {"on_each_member's_sign": {"agree": 2, "disagree": 0}, "on_each_pair's_order": {"agree": 1, "disagree": 0}, "mean_difference": -0.92, "mean_absolute_difference_as_percent_of_the_mean_size": 11.0, "mean_absolute_difference_in_changes_between_members_as_percent_of_their_mean_size": 19.7}}}]}